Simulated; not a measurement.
{"formula": "Co8RuS8", "space_group": "Fm-3m", "property": "surface energy and work function", "of": {"face": "(1 1 0)", "termination": "half a plane of Co4S4, with Co4RuS4 at 1.77 Å and Co4S4 at 3.51 Å beneath it as cut"}, "method": {"name": "r²SCAN on a slab", "program": "dft", "known_error": "In our r²SCAN tests on four faces of Fe and Ni, work functions were 0.25 to 1.0 eV too low, and Fe's mean surface energy matched measurement; other magnets' are untested."}, "notes": ["The slab was started in the crystal's magnetic order, and no other was tried at the face.", "The surface stress is rough: in our test on one face of a metal, it went from 0.8 to 1.9 N/m with the mesh and the thickness.", "The moments are sizes, for each element's outermost atoms, however deep those lie. Each is within a sphere whose radius is about 0.4 of its atom's shortest bond, so a change in that bond at the face changes the value by that alone.", "The cut leaves half of one plane on each side, and a face that ends in a whole plane can have very different values.", "The slab is bare and stoichiometric. A learned potential (PET-OMat) chose its cut and starting positions, from which r²SCAN relaxed it. A reconstruction may have been missed, and no other thickness was tried.", "The remaining notes are on the crystal's structure and ground state.", "r²SCAN puts the magnetic metals Cr, Fe and Co too low in energy beside many of their compounds, so this crystal's energy above the hull may be too high."], "caution": "The crystal's structure or ground state is in some doubt; see the notes after the results.", "structure": {"cell": {"a": 9.826}, "sites": [["Co", "32f", 0.3748, 0.3748, 0.3748], ["Ru", "4a", 0, 0, 0], ["S", "8c", 0.25, 0.25, 0.25], ["S", "24e", 0.2403, 0, 0]], "relaxed_in": "r²SCAN", "starting_structure": "a calculated one from the Materials Project", "slab": {"atoms": 68, "thickness_A": 13.9, "surface_cell": {"a": 6.95, "b": 9.81, "gamma": 90.0}}}, "values": {"surface_energy_J_per_m2": 1.23, "work_function_eV": 4.29, "tensile_surface_stress_averaged_over_directions_N_per_m": -0.4, "outer_atoms_move_out_from_slab_middle_A": {"Co": -0.03, "S": 0.07}, "moment_within_spheres_of_topmost_atoms_μB": {"Co": 1.78}, "their_moment_within_spheres_in_the_crystal_μB": {"Co": 0.63}}, "ground_state": {"method": "r²SCAN", "program": "dft", "energy_above_hull_meV_per_atom": 17, "magnetic_order": "antiferromagnetic"}, "notes_on_the_results": {"notes": ["The cut breaks 5.9 Co–S (2.12 Å) and 5.9 Ru–S (2.36 to 2.37 Å) bonds per nm², for the two new faces together.", "The remaining notes are on the crystal's structure and ground state.", "DFT often gives a metal weak moments that the real one lacks, so this one's may not be real.", "In its magnetic order, a distortion strains the crystal by up to 0.3%, which is averaged out in the structure that is given."]}, "run_times": {"this_property": ["The learned potential PET-OMat, first guess at the structure, which DFT may not use (34 atoms): 14 s on 4 vCPUs (AMD EPYC).", "The learned potential PET-OMat, screening and relaxations of candidate slabs, 4 runs: from 2.3 min (at most 96 atoms, 1 face) to 2.6 min (at most 96 atoms, 3 faces) on 16 vCPUs (AMD EPYC), summing to 9.7 min.", "r²SCAN relaxation in a fixed cell, 4 runs (68 atoms, spin-polarised, cell with vacuum): from 5.8 min (24 k-points, 9 steps) to 21 min (18 k-points, 10 steps) on 16 vCPUs (AMD EPYC), summing to 44 min.", "r²SCAN single point, 7 runs (spin-polarised): from 67 s (34 atoms, 448 k-points) to 12 min (68 atoms, 64 k-points, cell with vacuum) on 16 vCPUs, summing to 40 min.", "Together these used 25 vCPU-hours.", "These runs were for 4 cuts of its faces together."]}}